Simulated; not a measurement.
{"formula": "La3Pt4Cu2", "space_group": "C2/m", "property": "plasma frequency and Fermi velocity", "method": {"name": "r²SCAN", "program": "The DFT code and BoltzTraP2 26.3.1", "known_error": "In our tests on 28 metals, its plasma frequencies missed the measured ones by 13% in the median and were mostly too high, most of all in the magnets Fe and FeSn, at 1.7 and 2.6 times the measured."}, "notes": ["BoltzTraP2 interpolated the bands from 845 irreducible k-points. The sums over the Fermi surface are at 300 K, without spin–orbit coupling. The plasma frequency is Drude's, unscreened. All electrons are taken to have one mean free path λ, which isn't calculated. Correlations that make electrons heavier are left out."], "values": {"plasma_frequency_eV": 3.09, "rms_fermi_velocity_1e5_m_per_s": 4.38, "resistivity_times_mean_free_path_1e-16_ohm_m2": 23.7, "lowest_plasma_frequency_eV": 2.29, "highest_plasma_frequency_eV": 3.5, "resistivity_times_mean_free_path_along_best_axis_1e-16_ohm_m2": 19.3, "resistivity_times_mean_free_path_along_worst_axis_1e-16_ohm_m2": 42.7}, "structure": {"cell": {"a": 11.035, "b": 4.371, "c": 8.643, "beta": 108.98}, "sites": [["La", "2a", 0, 0, 0], ["La", "4i", 0.3352, 0, 0.3281], ["Pt", "4i", 0.0637, 0, 0.3879], ["Pt", "4i", 0.288, 0, 0.9346], ["Cu", "4i", 0.3859, 0, 0.7139]], "relaxed_in": "r²SCAN", "starting_structure": "a calculated one from the Alexandria database"}, "ground_state": {"method": "r²SCAN", "program": "dft", "energy_above_hull_meV_per_atom": 52, "magnetic_order": "none"}, "notes_on_the_results": {"notes": ["The plasma frequency is 3.50 eV along b, 3.35 along [10−1] and 2.29 at 14° from [101], with a root mean square of 3.09. On their own k-mesh, these sums have 0.42 states per eV and atom at the Fermi level.", "The resistivity times λ is 19.3 × 10⁻¹⁶ Ω m² along [10−1], 19.5 along b and 42.7 at 14° from [101], with a harmonic mean of 23.7."]}, "run_times": {"this_property": ["r²SCAN single point with band energies, 5 runs (9 atoms, 240 k-points): from 19 s (bands at 314 k-points) to 37 s (bands at 845 k-points) on 16 vCPUs (AMD EPYC), summing to 2.2 min.", "BoltzTraP2, band interpolation and Boltzmann transport, 3 runs (9 atoms): from 4 s (6 bands, 128 irreducible k-points) to 7 s (7 bands, 845 irreducible k-points) on 4 vCPUs (AMD EPYC), summing to 16 s.", "Together these used 36 vCPU-minutes."]}}